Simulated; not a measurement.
{"formula": "ZrBr2", "space_group": "P-1", "property": "effective masses", "method": {"name": "r²SCAN+rVV10 without spin–orbit coupling or phonons, as the bare bands' conductivity masses, averaged over each edge's carriers at 300 K", "program": "The DFT code and BoltzTraP2 26.3.1", "known_error": "We have no test on magnets or on bands as narrow as its electrons' and holes', whose masses depend strongly on the functional, and whose real carriers often hop as small polarons."}, "notes": ["A carrier's mass is the harmonic mean over directions.", "The distance to the next band is the least at one k-point, among the states within 0.1 eV of the edge.", "The moments are held in their order, which a real crystal may have lost at 300 K. Another order, even of nearly the same energy, can halve or double a heavy mass.", "Coordinates of k are in the reciprocal axes of the conventional cell.", "The remaining notes are on the crystal's structure and ground state.", "r²SCAN+rVV10 can choose the wrong magnetic order, or give one to a crystal that really has none."], "caution": "The crystal's structure or ground state is in some doubt; see the notes after the results.", "structure": {"cell": {"a": 8.362, "b": 8.45, "c": 8.517, "alpha": 107.44, "beta": 107.61, "gamma": 107.09}, "sites": [["Zr", "2i", 0.0339, 0.1042, 0.3046], ["Zr", "2i", 0.1024, 0.3068, 0.0351], ["Zr", "2i", 0.2636, 0.0297, 0.0882], ["Br", "2i", 0.0796, 0.2315, 0.6859], ["Br", "2i", 0.151, 0.4612, 0.3804], ["Br", "2i", 0.2362, 0.6924, 0.0816], ["Br", "2i", 0.3134, 0.9238, 0.7774], ["Br", "2i", 0.379, 0.1473, 0.4501], ["Br", "2i", 0.4558, 0.3762, 0.1496]], "relaxed_in": "r²SCAN+rVV10", "starting_structure": "a calculated one from the Materials Project"}, "values": {"electron_mass_mₑ": 5.0, "electron_masses_by_direction_mₑ": {"at 7° from b": 2.5, "at 11° from the normal to the ab plane": 6.9, "at 16° from a": 20}, "electron_density_of_states_mass_mₑ": 4.8, "effective_density_of_conduction_states_at_300_K_per_cm3": 2.7e+20, "conduction_bottom_at": "zone-boundary point k = (0, 0.5, 0)", "distance_to_the_next_conduction_band_of_its_spin_eV": 0.19, "hole_mass_mₑ": 5.8, "hole_masses_by_direction_mₑ": {"at 10° from c": 3.7, "at 7° from b": 4.5, "normal to the bc plane": 40}, "hole_density_of_states_mass_mₑ": 7.6, "effective_density_of_valence_states_at_300_K_per_cm3": 5.3e+20, "valence_top_at": "zone-boundary point k = (0, 0, 0.5)", "distance_to_the_next_valence_band_of_its_spin_eV": 0.02}, "ground_state": {"method": "r²SCAN+rVV10", "program": "dft", "energy_above_hull_meV_per_atom": 60, "magnetic_order": "antiferromagnetic", "kind_of_order_is_decided_in_this_method": false}, "notes_on_the_results": {"notes": ["The remaining notes are on the crystal's structure and ground state.", "The crystal's relaxation began in space group R-3 with 18 atoms in the primitive cell, and didn't keep that symmetry.", "The crystal lies 60 meV per atom above another structure of this formula, one from our own calculations in space group R3m.", "Against the structure on which the magnetic orders were first compared, the lowest one's relaxation strains the crystal by up to 1.2% and shifts atoms by up to 0.23 Å.", "Where a spin is spread over several atoms, as here, the gap in r²SCAN+rVV10 was typically about half of HSE06's in our tests."]}, "run_times": {"this_property": ["r²SCAN+rVV10 single point with band energies, 5 runs (18 atoms, 96 k-points, spin-polarised): from 55 s (bands at 1 k-point) to 3.2 min (bands at 304 k-points) on 16 vCPUs (AMD EPYC), summing to 12 min.", "BoltzTraP2, band interpolation and Boltzmann transport (18 atoms, 14 bands, 326 irreducible k-points): 6 s on 4 vCPUs (Intel Xeon).", "Together these used 3.2 vCPU-hours."]}}